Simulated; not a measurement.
{"formula": "KZnPuCl6", "space_group": "P-31c", "property": "magnetic ground state among collinear orders", "method": {"name": "r²SCAN+rVV10", "program": "dft", "known_error": "On compounds of Ce, Yb and the actinides in our tests, it told rightly whether a magnet has a net moment or is an antiferromagnet in 29 of 41, and gave moments to 30 of 43 that have no magnetic order."}, "notes": ["The moments are spins alone, and a site's is that within a sphere whose radius is about 0.4 of its atom's shortest bond.", "The values with spin–orbit coupling rest on a further run, with no atom moved and the spins started along c. All the others leave it out. A small change in an actinide's spin doesn't show that the coupling matters little.", "A partly filled 5f shell has several states in r²SCAN, and a calculation can end in one that is up to 0.1 eV per atom above the lowest, with another gap and another ranking of the magnetic orders.", "The moments on plutonium are the spins alone, without the orbital moment, which opposes the spin and is usually as large or larger. The real moments on plutonium, and their order, may be quite different, or they may vanish. With five 5f electrons plutonium's real moment is about 1 μB at most, and with six it is zero, so a larger spin here doesn't mean a larger real moment.", "r²SCAN puts the filled 5f levels of plutonium too high and the empty ones too low, so the real gap may be much wider than r²SCAN's, as it was by 1.5 to 2 eV in our tests of three dioxides.", "With spin–orbit coupling a gap in r²SCAN+rVV10 is usually too narrow, so it needn't be nearer the real one than the gap without."], "caution": "Some of these results are doubtful; see the notes after them.", "structure": {"cell": {"a": 6.783, "c": 12.966}, "sites": [["K", "2b", 0, 0, 0], ["Zn", "2c", "1/3", "2/3", 0.25], ["Pu", "2d", "2/3", "1/3", 0.25], ["Cl", "12i", 0.0289, 0.3818, 0.1385]], "relaxed_in": "r²SCAN+rVV10", "starting_structure": "a calculated one from the Alexandria database"}, "values": {"magnetic_order": "ferromagnetic", "kind_of_order_is_decided_in_this_method": false, "net_moment_μB_per_formula_unit": 5.0, "magnetisation_T": 0.23, "site_moments_μB": {"Pu": 4.71}, "with_spin_orbit": {"sizes_of_spin_moments_μB": {"Pu": 4.55}, "net_spin_moment_μB_per_formula_unit": 4.86}, "without_it_on_the_same_k_points": {"sizes_of_spin_moments_μB": {"Pu": 4.71}, "net_spin_moment_μB_per_formula_unit": 5.0}, "list_of_orders_from_another_structure_or_filling": [{"order": "parallel spins", "energy_meV_per_magnetic_atom": 0}, {"order": "spins opposed in none of the Pu–Pu pairs at 6.78 Å and half at 7.57 Å", "energy_meV_per_magnetic_atom": 0.0}, {"order": "spins opposed in none of the Pu–Pu pairs at 6.78 Å and all at 7.57 Å", "energy_meV_per_magnetic_atom": 0.0}, {"order": "spins opposed in 2/3 of the Pu–Pu pairs at 6.78 Å and 2/3 at 7.57 Å", "energy_meV_per_magnetic_atom": 0.2}]}, "ground_state": {"method": "r²SCAN+rVV10", "program": "dft", "energy_above_hull_meV_per_atom": 67}, "notes_on_the_results": {"notes": ["Opposed spins lay about as low or lower in the rougher runs, and that order may not have been relaxed in the structure by which parallel spins then gained, so the kind of order isn't decided.", "By their coarse meshes of k-points, the list's energies can be several meV off.", "The runs in the list of orders had another structure, spin state or filling of the orbitals than the ground state, so their energies don't measure the coupling of its spins.", "This is the lowest state found from 13 collinear starts. The list's distances and energies, per Pu, are from rougher runs with fewer k-points, on one structure close to the final one. With the two compared states relaxed and with the full k-points, the best other state (spins opposed in 2/3 of the pairs at 6.78 Å and 1/3 at 7.57 Å) lies 1.1 meV per Pu higher. The list leaves out further states, from +10.2 up.", "Parallel spins gain 272 meV per Pu on leaving the crystal's symmetry, under which the electrons share a degenerate level's orbitals equally. That comes from filling some of those orbitals rather than others, together with the distortion, and mostly from the filling if the atoms hardly move.", "Spin–orbit coupling, which the search of orders leaves out, splits an f shell's levels by itself, so the real crystal may gain nothing by distorting.", "A distortion to a lower symmetry strains the crystal by up to 0.2% and shifts atoms by up to 0.02 Å, which is averaged out in the structure that is given."]}}